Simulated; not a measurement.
{"formula": "Pd3Sb", "space_group": "Pmmn", "property": "Mössbauer parameters", "of": {"nucleus": "121Sb"}, "method": {"name": "r²SCAN", "program": "dft", "known_error": "In our tests its isomer shifts missed 16 measured ones by 0.5 mm/s on average, and its quadrupole couplings missed 83 measured ones of various elements, three of them Sb's, by 10% in the median."}, "notes": ["The parameters are for atoms at rest. Velocities are for the γ ray of 37.13 keV. The coupling is eQVzz, for the ground level's tabulated quadrupole moment Q of −543 mb (Stone, IAEA, INDC(NDS)-0833, 2021).", "The isomer shift is against InSb, from the density at the nucleus by a straight line that is fitted to the measured shifts of 16 sites. In our tests that line put InSb itself at +0.47 mm/s, and not at zero. How well it ranks similar crystals hasn't been tested.", "Spin–orbit coupling is left out, which can move the gradients at and beside Sb. In our tests it moved some heavy elements' by next to nothing, and Bi's in Bi₂Se₃ by over half.", "Where the asymmetry is near 1, the signs and Vzz's axis say little."], "values": {"sites": {"Sb": {"isomer_shift_mm_per_s": 1.46, "quadrupole_coupling_mm_per_s": -1.19, "Vzz_1e21_V_per_m2": 2.72, "asymmetry": 0.87, "Vzz_axis": "along b (towards a neighbouring Pd)"}}}, "structure": {"origin_choice": 2, "cell": {"a": 4.625, "b": 5.725, "c": 4.903}, "sites": [["Pd", "2a", 0.25, 0.25, 0.1706], ["Pd", "4e", 0.25, 0.0005, 0.6766], ["Sb", "2b", 0.25, 0.75, 0.192]], "relaxed_in": "r²SCAN", "starting_structure": "a calculated one from the Alexandria database"}, "ground_state": {"method": "r²SCAN", "program": "dft", "energy_above_hull_meV_per_atom": 40, "magnetic_order": "none"}, "notes_on_the_results": {"notes": ["By Löwdin's projections, Sb's valence shell holds 1.56 s and 3.28 p electrons, of which the p orbital along the axis of Vzz holds 1.06 electrons, and the two across it 1.11 each on average. These counts move charge from anions to cations, so they compare only between sites with like neighbours, and to about 0.03 electron. In our tests an imbalance of under 0.2 electron followed the gradient poorly. In a few test crystals an s electron was worth about −19 mm/s of shift, and a p electron +1."]}, "run_times": {"this_property": ["r²SCAN single point with electric field gradients, 2 runs (8 atoms): 15 s (1,440 k-points) and 22 s (3,024 k-points) on 16 vCPUs (AMD EPYC).", "r²SCAN single point (8 atoms, 672 k-points): 41 s on 4 vCPUs (AMD EPYC).", "Together these used 13 vCPU-minutes."]}}